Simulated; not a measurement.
{"formula": "CoCr2O4", "space_group": "Fd-3m", "property": "relaxed structure and ground state", "method": {"name": "BLYP", "program": "dft", "in_general": "The crystal is relaxed with density functional theory in a plane-wave PAW code, using BLYP, a GGA functional, with spin. DFT starts from a learned potential's guess (PET-MAD or PET-OMat) where that lies near the starting structure, and from the starting structure too where the guess goes far. A few collinear magnetic orders are tried wherever a moment survives, and the relaxation keeps the starting symmetry unless such an order lowers it. All this is at 0 K, for perfectly ordered crystals, without zero-point energy, spin–orbit coupling, a Hubbard U or long-range dispersion forces."}, "values": {"volume_Å3_per_atom": 10.77, "density_g_per_cm3": 5.0, "formation_energy_eV_per_atom": -1.821, "band_gap_eV": 0.77, "least_direct_gap_eV": 0.87, "magnetic_order": "ferrimagnetic", "net_spin_moment_μB_per_formula_unit": 3.0, "largest_atomic_spin_moment_μB": 2.37}, "structure": {"origin_choice": 2, "cell": {"a": 8.449}, "sites": [["Co", "8a", 0.125, 0.125, 0.125], ["Cr", "16d", 0.5, 0.5, 0.5], ["O", "32e", 0.2618, 0.2618, 0.2618]], "relaxed_in": "BLYP", "starting_structure": "a measured one from the Crystallography Open Database", "before_relaxation": {"space_group": "Fd-3m", "origin_choice": 2, "cell": {"a": 8.335}, "sites": [["Co", "8a", 0.125, 0.125, 0.125], ["Cr", "16d", 0.5, 0.5, 0.5], ["O", "32e", 0.261, 0.261, 0.261]]}}, "measured": ["Measured at an unlisted temperature: a = 8.335 Å (Polyhedron, 1986; COD 9013147). The relaxed volume is 4.2% larger. In the measured cell, the relaxed fractional coordinates put every atom within 0.02 Å of its measured place."], "notes_on_the_results": {"notes": ["Relaxed CoCr₂O₄: space group Fd-3m, 14 atoms in the primitive cell, 10.77 Å³ per atom, 5.00 g/cm³", "Neighbours: Co has 4 O at 2.00 Å [CoO₄ tetrahedron]. Cr has 6 O at 2.02 Å [CrO₆ octahedron, angles 84 to 96°]. O has 1 Co at 2.00 Å and 3 Cr at 2.02 Å. The shortest Cr–Cr distance is 2.99 Å, Co–Cr 3.50 Å and Co–Co 3.66 Å.", "Formation energy: −1.821 eV per atom, from ferromagnetic hcp Co (space group P6_3/mmc), antiferromagnetic bcc Cr (space group Im-3m) and O₂ molecules.", "Magnetism: ferrimagnetic, with a net moment of 3.00 μB per formula unit (μ₀M = 0.464 T). Spins are parallel out to 2.99 Å, and opposed in all of the Co–Cr pairs at 3.50 Å and in none of the Co–Co pairs at 3.66 Å. The moments within atomic spheres, whose radii are about 0.4 of each atom's shortest bond and so grow with it, are Co −2.25, Cr 2.37, O −0.04 μB.", "This is the lowest state found from 11 collinear starts. On the structure relaxed from parallel spins, rougher runs with fewer k-points give the states these energies in meV per Co or Cr atom, by the share of pairs that are opposed: this order (none of Cr–Cr at 3.00 Å, all of Co–Cr at 3.52 Å and none of Co–Co at 3.68 Å), −128; half of Cr–Cr at 3.00 Å, 3/4 of Co–Cr at 3.52 Å and none of Co–Co at 3.68 Å, −122; 2/3 of Cr–Cr at 3.00 Å, half of Co–Cr at 3.52 Å and all of Co–Co at 3.68 Å, −105; parallel, 0. With each relaxed and with the full k-points, this state lies 132 meV per Co or Cr atom below parallel spins. The list leaves out further states, from −104 up.", "Band gap (BLYP): 0.77 eV, indirect, from a point near k = (0.79, 0.45, 0.11) to Γ. Both edges belong to the majority spin. The least direct gap within one spin is 0.87 eV, at a point near k = (0.89, 0.07, 0). Here k is in the reciprocal axes of the conventional cell."]}, "run_times": {"this_calculation": ["BLYP single point, 15 runs: from 3 s (14 atoms, 4×4×4 k-mesh, light settings) to 45 s (28 atoms, 32 k-points, spin-polarised, light settings) on 4 vCPUs, summing to 5.0 min.", "BLYP relaxation, 2 runs (14 atoms, 5×5×5 k-mesh, spin-polarised): 22 s (4 steps) and 36 s (5 steps) on 4 vCPUs (AMD EPYC).", "BLYP relaxation (14 atoms, 5×5×5 k-mesh, spin-polarised, 5 steps): 12 s on 16 vCPUs (AMD EPYC).", "BLYP single point with band energies, 2 runs (14 atoms, 7×7×7 k-mesh, spin-polarised): 21 s (bands at 27 k-points) and 30 s (bands at 48 k-points) on 4 vCPUs (AMD EPYC).", "Together these used 30 vCPU-minutes."]}}